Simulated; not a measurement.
{"formula": "VFeRu2", "space_group": "Fm-3m", "property": "magnetocrystalline anisotropy and orbital moments", "method": {"name": "r²SCAN with spin–orbit coupling, by second variation with a local stand-in for r²SCAN's exchange–correlation kernel in the spins' response", "program": "dft", "known_error": "We haven't tested its orbital moments against measurements."}, "notes": ["Orbital moments are means over a site's atoms, within atomic spheres, in second variation, and positive where parallel to the atom's spin.", "The finest k-mesh has 729 points, with 43 empty bands and a smearing of 0.1 eV.", "The remaining notes are on the crystal's structure and ground state.", "r²SCAN can give a metal moments that are too large, or that the real one lacks, and can choose the wrong order."], "structure": {"cell": {"a": 5.964}, "sites": [["V", "4a", 0, 0, 0], ["Fe", "4b", 0.5, 0.5, 0.5], ["Ru", "8c", 0.25, 0.25, 0.25]], "relaxed_in": "r²SCAN", "starting_structure": "a calculated one from the Materials Project"}, "values": {"anisotropy_constant_MJ_per_m3": null, "spin_magnetisation_T": 1.03, "orbital_moments_μB": {"spins along a": {"V": 0.006, "Fe": 0.051, "Ru": 0.02}}}, "ground_state": {"method": "r²SCAN", "program": "dft", "energy_above_hull_meV_per_atom": 0, "magnetic_order": "ferromagnetic"}, "notes_on_the_results": {"notes": ["Spin–orbit coupling is added to the collinear state by second variation. In r²SCAN the spin moments within atomic spheres are V 0.12, Fe 3.37, Ru 0.62 μB.", "The crystal and its order are cubic, so to second order in the coupling no direction is favoured. The fourth-order constant that is left isn't calculated. In a metal it is usually some hundredths of a MJ/m³, but can be much more where an atom has a large orbital moment."]}, "run_times": {"this_property": ["r²SCAN single point with force-theorem magnetic anisotropy (4 atoms, 9×9×9 k-mesh, spin-polarised): 14 s on 4 vCPUs (AMD EPYC)."]}}